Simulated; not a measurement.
{"formula": "Bi4InTe7", "space_group": "P-3m1", "property": "relaxed structure and formation energy", "method": {"name": "r²SCAN+rVV10", "program": "dft", "known_error": "On layered crystals in our tests, it missed measured formation enthalpies by 0.08 eV per atom and volumes by 1.9% on average. Its competing phases and elements may have used any of our builds. Put on one zero, their energies agreed within 0.13 meV per atom in nine of ten, but about one magnetic run in fifty ended in another state."}, "notes": ["A learned potential took the relaxation's first steps, and DFT finished it. No distortion of lower symmetry was looked for, except any that an order of spins or orbitals brings, so the crystal may be unstable against one.", "The hull is built from a list of measured and predicted phases of these elements, in the same method. Most of those were relaxed by a learned potential and then loosely by DFT, which in a few left the potential's cell as it was.", "Without spin–orbit coupling, which lowers free atoms of Tl, Pb, Bi and Po, the cohesive energy is too high.", "The states at the Fermi level are averaged over about 0.1 eV.", "A label such as Bi1 counts that element's sites, in the structure's order.", "The formation energy is relative to rhombohedral Bi, fcc In and trigonal Te.", "Our list of phases has no other structure of this formula, so none was compared."], "structure": {"cell": {"a": 4.373, "c": 24.659}, "sites": [["Bi", "2d", "1/3", "2/3", 0.1568], ["Bi", "2d", "1/3", "2/3", 0.4168], ["In", "1a", 0, 0, 0], ["Te", "1b", 0, 0, 0.5], ["Te", "2c", 0, 0, 0.227], ["Te", "2d", "1/3", "2/3", 0.6532], ["Te", "2d", "1/3", "2/3", 0.9274]], "relaxed_in": "r²SCAN+rVV10", "before_relaxation": {"source": "a calculated one from the Alexandria database", "space_group": "P-3m1", "cell": {"a": 4.445, "c": 24.716}, "sites": [["Bi", "2d", "1/3", "2/3", 0.1576], ["Bi", "2d", "1/3", "2/3", 0.417], ["In", "1a", 0, 0, 0], ["Te", "1b", 0, 0, 0.5], ["Te", "2c", 0, 0, 0.2274], ["Te", "2d", "1/3", "2/3", 0.6529], ["Te", "2d", "1/3", "2/3", 0.9264]]}}, "values": {"formation_energy_eV_per_atom": -0.277, "energy_above_hull_meV_per_atom": 19, "cohesive_energy_eV_per_atom": 2.81, "band_gap_eV": 0.0, "states_at_fermi_level_per_eV_per_atom": 0.33, "unenhanced_sommerfeld_coefficient_mJ_per_K2_per_mol_of_atoms": 0.78, "density_g_per_cm3": 7.5, "volume_Å3_per_atom": 34.03, "magnetic_order": "none", "formation_energy_with_spin_orbit_eV_per_atom": -0.216, "band_gap_with_spin_orbit_eV": 0.0, "states_at_fermi_level_with_spin_orbit_per_eV_per_atom": 0.44, "dimensions_of_bonding": 2, "is_polar": false, "nearest_neighbours_Å": {"Bi–Te": 3.06, "In–Te": 3.09}, "neighbours": {"Bi1 and Bi2": "6 Te at 3.06 to 3.27 Å [BiTe₆ octahedron, angles 84 to 92°]", "In": "6 Te at 3.09 Å [InTe₆ octahedron]", "Te1": "6 Bi at 3.25 Å", "Te2 and Te3": "3 Bi at 3.06 Å", "Te4": "3 In at 3.09 Å and 3 Bi at 3.27 Å"}, "lowest_mixture_of_other_formulas": [{"formula": "Bi2Te3", "space_group": "R-3m", "share_of_atoms": 0.833, "formation_energy_eV_per_atom": -0.268, "structure_is_from": "the Materials Project"}, {"formula": "InTe", "space_group": "R3m", "share_of_atoms": 0.167, "formation_energy_eV_per_atom": -0.439, "structure_is_by_analogy": true}], "energy_above_that_mixture_meV_per_atom": 19}, "notes_on_the_results": {"notes": ["The values with spin–orbit coupling rest on a further run, with no atom moved. All the others leave it out. In our tests on four compounds of Pb, formation energies lay 0.12 eV per atom below measured enthalpies on average without the coupling, and 0.03 below with it. The coupling's change in the states at the Fermi level is only rough, above all near a band's edge, since its tetrahedra aren't corrected for the bands' curvature. The states vary steeply with energy near the Fermi level, so their average can be far from the density at that level itself.", "Through its 6 Te, Bi1 shares edges with 6 Bi and 3 In, and corners with 3 In. Through its 6 Te, Bi2 shares edges with 9 Bi, and corners with 3 Bi (Bi–Te–Bi 180°). Through its 6 Te, In shares edges with 6 Bi and 6 In, and corners with 6 Bi.", "The strongest bonds, judged by their lengths, form layers, and the shortest contact between those is Te–Te at 3.89 Å.", "The relaxed crystal is itself among the listed phases, one from Alexandria.", "No moments survive from a start with parallel spins."]}, "run_times": {"relaxation_and_ground_state": ["r²SCAN+rVV10 single point, 2 runs (12 atoms): 11 s (144 k-points, light settings) and 24 s (25 k-points, spin-polarised) on 4 vCPUs (AMD EPYC).", "r²SCAN+rVV10 single point (12 atoms, 144 k-points, spin-polarised, light settings): 9 s on 16 vCPUs (AMD EPYC).", "r²SCAN+rVV10 relaxation, 2 runs (12 atoms): 13 s (242 k-points, 5 steps) and 15 s (144 k-points, 7 steps) on 16 vCPUs (AMD EPYC).", "r²SCAN+rVV10 single point with band energies (12 atoms, 144 k-points, bands at 77 k-points): 13 s on 16 vCPUs (AMD EPYC).", "r²SCAN+rVV10 single point with density of states (12 atoms, 98 k-points, 784-point k-mesh for the density of states): 9 s on 16 vCPUs (AMD EPYC).", "r²SCAN+rVV10+SOC single point with density of states (12 atoms, 98 k-points, 784-point k-mesh for the density of states): 43 s on 16 vCPUs (AMD EPYC).", "Together these used 30 vCPU-minutes."]}}